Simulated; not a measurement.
{"material": "amorphous Al₅₇Si₃₈Ti₅ oxynitride with 37% N", "family": "silicate, aluminate and oxynitride glasses", "design": {"Al": 57, "Mg": 0, "Sr": 0, "La": 0, "Y": 0, "Sc": 0, "Ta": 0, "Ti": 5, "nitrogen": 37}, "nominal_atomic_percent": {"Al": 23.29, "Si": 15.53, "Ti": 2.04, "O": 37.26, "N": 21.88}, "method": "A learned potential (a NEP fitted to r²SCAN) cooled 16 melts of about 399 atoms from 3671 K at 7 K/ps in LAMMPS. Anions were kept from pairing in the melts, and any percentage of N in the name is of the anions. The densities and neighbours are the potential's, at 300 K, over the 16 that stayed amorphous. The mean coordination counts the anions around a cation, which lie within 2.4 Å of Al, 2.1 Å of Si and 2.55 Å of Ti, or 0.1 Å more for nitrogen. The neighbours are counted in the same way. The rest are means over small cells, which the potential quenched faster. r²SCAN in the DFT code relaxed the atoms without spin, in a cell whose volume the potential had set, and HSE06 was run on the result. A gap lies between a cell's highest filled and lowest empty levels at Γ, so tail and defect states count. The formation energy is from the elements' crystals and O₂ and N₂ molecules, with no correction. The quench is many orders of magnitude faster than any real melt's, and the glass has no hydrogen or pores, so a deposited film may be denser or lighter. This composition may crystallise, unmix or lose nitrogen when it is really melted.", "check_against_measurements": {"summary": "This method's density was compared with 56 measurements on bulk silicate, aluminate and oxynitride glasses, of which 23 were new after the potential's last refit. It was 4% low on average and 11% low at worst, in the only glass with Ta, and a change between two glasses was off by 3.7% (root mean square). Only one glass had Ti, and every one with nitrogen also had Mg, Sr, Sc, Y or La. The number density is the same quantity over the known mean mass, so it has the same errors. No deposited film was compared, and nor was any gap, formation energy or coordination number.", "properties": {"density": {"bar": "met", "least_change_taken_as_resolved": "8%"}, "number density": {"bar": "met", "least_change_taken_as_resolved": "8%"}}}, "density_g_per_cm3": {"mean": 2.899, "standard_error": 0.009}, "atoms_per_nm3": {"mean": 84.553, "standard_error": 0.271}, "mean_coordination": {"mean": 4.219, "standard_error": 0.009}, "formation_energy_ev_per_atom": {"mean": -2.289, "standard_error": 0.014}, "r2scan_gap_ev": {"mean": 1.962, "standard_error": 0.167}, "hse06_gap_ev": {"mean": 3.087, "standard_error": 0.177}, "each_glass_density_g_per_cm3": [2.855, 2.956, 2.918, 2.898, 2.954, 2.866, 2.864, 2.925, 2.918, 2.877, 2.897, 2.95, 2.919, 2.876, 2.88, 2.837], "neighbours": {"Al": {"O": {"number": 2.825, "distance_angstrom": 1.834}, "N": {"number": 1.474, "distance_angstrom": 1.902}}, "Si": {"O": {"number": 1.875, "distance_angstrom": 1.661}, "N": {"number": 2.132, "distance_angstrom": 1.724}}, "Ti": {"O": {"number": 2.534, "distance_angstrom": 2.004}, "N": {"number": 2.366, "distance_angstrom": 1.999}}}, "small_cells": {"asked": 6, "relaxed": 6, "with_hse06": 6, "whose_relaxation_ended_early": 0, "with_crystalline_order": 0}, "run_times": ["a learned potential's quench at 7 K/ps in LAMMPS, 4 melts to a run, 4 runs (399 to 401 atoms): 3,653 to 3,988 s each on 4 vCPUs (AMD EPYC).", "a learned potential's quench of 6 small cells in LAMMPS (81 atoms): 290 s on 4 vCPUs (AMD EPYC).", "r²SCAN relaxation, 6 runs (78 to 81 atoms): 26 to 97 s each on 16 vCPUs (AMD EPYC, Intel Xeon).", "r²SCAN single point, 6 runs (78 to 81 atoms): 5 to 20 s each on 16 vCPUs (AMD EPYC, Intel Xeon).", "HSE06 single point, 6 runs (78 to 81 atoms): 14 to 44 s each on 16 vCPUs (AMD EPYC, Intel Xeon)."]}